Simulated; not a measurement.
{"formula": "Ti4RuZn3", "space_group": "P4/mmm", "property": "relaxed structure and formation energy", "method": {"name": "r²SCAN", "program": "dft", "known_error": "On alloys and other crystals with few anions or none in our tests, it missed measured formation enthalpies by 0.05 eV per atom and volumes by 1.5% on average. Its competing phases and elements may have used any of our builds. Put on one zero, their energies agreed within 0.13 meV per atom in nine of ten, but about one magnetic run in fifty ended in another state."}, "notes": ["A learned potential took the relaxation's first steps, and DFT finished it. No distortion of lower symmetry was looked for, except any that an order of spins or orbitals brings, so the crystal may be unstable against one.", "The hull is built from a list of measured and predicted phases of these elements, in the same method. Most of those were relaxed by a learned potential and then loosely by DFT, which in a few left the potential's cell as it was.", "In our tests the cohesive energies of 22 transition metals missed by 0.4 eV per atom on average, and a compound carries its elements' errors in proportion.", "The states at the Fermi level are averaged over about 0.1 eV.", "A label such as Ti1 counts that element's sites, in the structure's order.", "The formation energy is relative to ω-Ti (lower in r²SCAN than its usual form), hcp Ru and hcp Zn.", "Our list of phases has no other structure of this formula, so none was compared."], "caution": "Some of these results are doubtful; see the notes after them.", "structure": {"cell": {"a": 3.1, "c": 12.503}, "sites": [["Ti", "2g", 0, 0, 0.1199], ["Ti", "2g", 0, 0, 0.3734], ["Ru", "1c", 0.5, 0.5, 0], ["Zn", "1d", 0.5, 0.5, 0.5], ["Zn", "2h", 0.5, 0.5, 0.2468]], "relaxed_in": "r²SCAN", "before_relaxation": {"source": "a calculated one from the Alexandria database", "space_group": "P4/mmm", "cell": {"a": 3.117, "c": 12.599}, "sites": [["Ti", "2g", 0, 0, 0.1198], ["Ti", "2g", 0, 0, 0.3736], ["Ru", "1c", 0.5, 0.5, 0], ["Zn", "1d", 0.5, 0.5, 0.5], ["Zn", "2h", 0.5, 0.5, 0.2476]]}}, "values": {"formation_energy_eV_per_atom": -0.372, "energy_above_hull_meV_per_atom": 35, "cohesive_energy_eV_per_atom": 4.05, "band_gap_eV": 0.0, "states_at_fermi_level_per_eV_per_atom": 0.33, "unenhanced_sommerfeld_coefficient_mJ_per_K2_per_mol_of_atoms": 0.77, "density_g_per_cm3": 6.75, "volume_Å3_per_atom": 15.02, "magnetic_order": "antiferromagnetic", "kind_of_order_is_decided_in_this_method": false, "net_moment_μB_per_formula_unit": 0.0, "dimensions_of_bonding": 3, "is_polar": false, "nearest_neighbours_Å": {"Ti–Ru": 2.66, "Ti–Zn": 2.7}, "neighbours": {"Ti1": "4 Ru at 2.66 Å, 4 Zn at 2.71 Å and 6 Ti (1 at 3.00, 4 at 3.10 and 1 at 3.17 Å)", "Ti2": "8 Zn at 2.70 Å and 6 Ti (4 at 3.10 and 2 at 3.17 Å)", "Ru": "8 Ti at 2.66 Å, 2 Zn at 3.09 Å and 4 Ru at 3.10 Å", "Zn1": "8 Ti at 2.70 Å and 6 Zn (4 at 3.10 and 2 at 3.17 Å)", "Zn2": "8 Ti (4 at 2.70 and 4 at 2.71 Å), 1 Ru at 3.09 Å and 5 Zn (4 at 3.10 and 1 at 3.17 Å)"}, "lowest_mixture_of_other_formulas": [{"formula": "TiZn", "space_group": "P4/mmm", "share_of_atoms": 0.75, "formation_energy_eV_per_atom": -0.263, "structure_is_by_analogy": true}, {"formula": "TiRu", "space_group": "Pm-3m", "share_of_atoms": 0.25, "formation_energy_eV_per_atom": -0.839, "structure_is_from": "the Materials Project"}], "energy_above_that_mixture_meV_per_atom": 35}, "notes_on_the_results": {"notes": ["The magnetic order is undecided, since the lowest states are too close to rank with confidence. Only some starts reach its moments, and DFT often gives such a metal moments that the real one lacks, so this one's may not be real."]}, "run_times": {"relaxation_and_ground_state": ["The learned potential PET-MAD, first guess at the structure, which DFT may not use (8 atoms): 14 s on 4 vCPUs (AMD EPYC).", "r²SCAN single point, 14 runs: from 7 s (8 atoms, 256 k-points, light settings) to 52 s (8 atoms, 726 k-points, spin-polarised) on 4 vCPUs (AMD EPYC), summing to 5.2 min.", "r²SCAN single point, 4 runs (16 atoms, 128 k-points, spin-polarised, light settings): 12 to 16 s each on 16 vCPUs (AMD EPYC), summing to 56 s.", "r²SCAN relaxation (8 atoms, 288 k-points, 5 steps): 14 s on 4 vCPUs (AMD EPYC).", "r²SCAN relaxation (8 atoms, 726 k-points, spin-polarised, 5 steps): 18 s on 16 vCPUs (AMD EPYC).", "r²SCAN single point with band energies (8 atoms, 726 k-points, bands at 198 k-points, spin-polarised): 22 s on 16 vCPUs (AMD EPYC).", "Together these used 48 vCPU-minutes."]}}